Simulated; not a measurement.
{"formula": "Sr2ZnSb2", "space_group": "Cmc2_1", "property": "effective masses", "method": {"name": "r²SCAN+rVV10 without spin–orbit coupling or phonons, as the bare bands' conductivity masses, averaged over each edge's carriers at 300 K", "program": "The DFT code and BoltzTraP2 26.3.1", "known_error": "In our tests against HSE06 with spin–orbit coupling, r²SCAN's mean masses were 8% off for the electrons of 12 semiconductors and 13% off for the holes of nine, which were mostly too light."}, "notes": ["A carrier's mass is the harmonic mean over directions.", "The distance to the next band is the least at one k-point, among the states within 0.1 eV of the edge.", "Spin–orbit coupling on its heavy atoms can change the masses markedly.", "Coordinates of k are in the reciprocal axes of the conventional cell.", "The remaining notes are on the crystal's structure and ground state.", "Without spin–orbit coupling, a narrow gap in r²SCAN+rVV10 of a compound of Sb, Te, Hg or Tl can be too wide as well as too narrow.", "With spin–orbit coupling a gap in r²SCAN+rVV10 is usually too narrow, so it needn't be nearer the real one than the gap without."], "structure": {"cell": {"a": 4.641, "b": 17.442, "c": 7.847}, "sites": [["Sr", "4a", 0, 0.0257, 0], ["Sr", "4a", 0, 0.2072, 0.3169], ["Zn", "4a", 0, 0.4117, 0.1493], ["Sb", "4a", 0, 0.1641, 0.7284], ["Sb", "4a", 0, 0.4339, 0.7873]], "relaxed_in": "r²SCAN+rVV10", "starting_structure": "a calculated one from the Open Quantum Materials Database"}, "values": {"electron_mass_mₑ": 0.3, "electron_masses_by_direction_mₑ": {"along a": 0.13, "along c": 0.66, "along b": 1.1}, "electron_density_of_states_mass_mₑ": 0.44, "effective_density_of_conduction_states_at_300_K_per_cm3": 7.4e+18, "conduction_bottom_at": "zone-boundary point k = (0, 1, 0)", "distance_to_the_next_conduction_band_eV": 0.89, "hole_mass_mₑ": 0.39, "hole_masses_by_direction_mₑ": {"along a": 0.21, "along b": 0.63, "along c": 0.83}, "hole_density_of_states_mass_mₑ": 0.46, "effective_density_of_valence_states_at_300_K_per_cm3": 7.7e+18, "valence_top_at": "Γ", "distance_to_the_next_valence_band_eV": 0.01}, "ground_state": {"method": "r²SCAN+rVV10", "program": "dft", "energy_above_hull_meV_per_atom": 23, "magnetic_order": "none"}, "notes_on_the_results": {"notes": ["The remaining notes are on the crystal's structure and ground state.", "The crystal lies 23 meV per atom above another structure of this formula, one built by analogy with a form of Ba₂ZnSb₂, in space group Ibam."]}, "run_times": {"this_property": ["r²SCAN+rVV10 single point with band energies, 6 runs (10 atoms, 80 k-points): from 12 s (bands at 40 k-points) to 28 s (bands at 320 k-points) on 16 vCPUs (AMD EPYC), summing to 2.0 min.", "BoltzTraP2, band interpolation and Boltzmann transport (10 atoms, 5 bands, 567 irreducible k-points): 14 s on 4 vCPUs (AMD EPYC).", "Together these used 33 vCPU-minutes."]}}